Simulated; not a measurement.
{"material": "amorphous Ta₅₂Zr₄₈ oxide", "family": "amorphous high-κ oxides", "design": {"base": "Ta", "second": "Zr", "second_percent": 48, "third": null, "third_percent": 0, "fourth": null, "fourth_percent": 0, "nitrogen": 0}, "nominal_atomic_percent": {"O": 69.33, "Ta": 15.95, "Zr": 14.72}, "method": "One cell of this glass, which learned potentials quenched from the melt and DFT then relaxed. One cell's values scatter about the glass's. Springs kept the hot anions from pairing. So fast a quench leaves more disorder than a real glass has, and the composition may really crystallise or unmix. VASP then calculated the cells in r²SCAN+rVV10 at one k-point, without spin. A cell counts as relaxed if no force is over 0.15 eV/Å. A learned potential proposes how the ions follow a strain or a field, and directions in which it slides are pinned. That can leave one cell's modulus a fifth too high. The moduli are Voigt's averages, an upper bound. Neighbours are counted within 1.32 times the cation's usual distance to its three nearest anions, and their means are over the cations. The mean bond length averages each kind of bond's median. The formation energy is from the elements' crystals and molecules, whose runs had their own cutoff and k-meshes, with no correction. The electrons' responses are plain r²SCAN's. The spectrum is of independent electrons on a finer mesh, with the empty bands raised by HSE06's shift. Tauc's line is fitted where α is 30,000 to 200,000 per cm, and no gap is given where it ends well below the cells' lowest transitions. The index is at 633 nm, from ε∞ in a finite field, with that spectrum's dispersion.", "check_against_measurements": {"summary": "Against measurements on dense films and bulk glasses of oxides and oxynitrides, this method's mean error, and its root-mean-square error in a change, were: density 1% low and 5% (45 cases); Young's modulus 18% low and 21% (29 cases); index 1% high and 3% (34 cases); dielectric constant κ 3% low and 37% (76 cases); Tauc gap 13% low and 23% (31 cases, and 1 with no value). Over amorphous materials of all sorts, they were 1% high and 2% for 50 bond lengths, and 1% high and 13% for 53 coordination numbers. No formation energy or thermal conductivity was compared.", "properties": {"density": {"bar": "met", "least_change_taken_as_resolved": "12%"}, "Young's modulus": {"bar": "missed, with an error in a change of 21% (23% among films), against a bar of 11% and 64% for predicting no change", "least_change_taken_as_resolved": "26%"}, "refractive index": {"bar": "missed, with an error in a change of 4.1% among films, against a bar of 3.5% and 19% for predicting no change", "least_change_taken_as_resolved": "7%"}, "dielectric constant κ": {"bar": "missed, with an error in a change of 37% (45% among films), against a bar of 15% and 90% for predicting no change", "least_change_taken_as_resolved": "57%"}, "Tauc gap": {"bar": "missed, with an error in a change of 23%, against a bar of 9% and 39% for predicting no change", "least_change_taken_as_resolved": "26%"}, "mean bond length": {"bar": "missed, with an error in a change of 2.7% among films, against a bar of 2% and 22% for predicting no change", "least_change_taken_as_resolved": "4%"}, "mean coordination number": {"bar": "missed, with an error in a change of 13% (15% among films), against a bar of 10% and 69% for predicting no change", "least_change_taken_as_resolved": "17%"}}}, "known_limit": "In the comparison with measurements, five of nine films with much La or Zr had a calculated κ of 1.6 to 1.8 times the measured one, though two of LaLuO₃ had a third too little. So a rise in κ that comes from adding either may not be real.", "atoms_in_the_cell": {"O": 68, "Ta": 16, "Zr": 14}, "density_g_per_cm3": 7.056, "youngs_modulus_gpa": 130.007, "mean_coordination": 6.133, "mean_bond_length_angstrom": 2.059, "formation_energy_ev_per_atom": -3.312, "static_dielectric_constant": 21.701, "refractive_index": 2.19, "tauc_gap_ev": 4.754, "bulk_modulus_gpa": 111.192, "shear_modulus_gpa": 49.806, "electronic_dielectric_constant": 4.609, "hse06_gap_between_levels_at_gamma_ev": 4.748, "failures": [], "structure_from_the_learned_potential": {"cubic_cell_side_angstrom": 10.769, "positions_angstrom": {"O": [[6.517, 9.895, 7.843], [8.709, 3.744, 6.263], [6.155, 1.729, 7.089], [2.843, 7.888, 7.655], [0.989, 3.305, 6.413], [8.943, 6.729, 7.598], [0.015, 9.581, 6.597], [9.042, 9.892, 9.07], [6.84, 4.212, 9.584], [9.471, 8.46, 4.354], [3.852, 3.3, 6.341], [10.65, 6.086, 5.342], [2.728, 2.198, 4.156], [2.581, 0.151, 2.382], [4.726, 7.028, 5.891], [6.035, 4.668, 7.308], [8.721, 5.442, 0.4], [2.742, 5.386, 5.466], [3.243, 1.608, 7.92], [0.342, 1.742, 2.201], [9.979, 0.75, 10.68], [7.003, 9.047, 10.292], [0.982, 4.731, 3.403], [8.809, 7.447, 9.893], [9.178, 3.868, 8.996], [5.937, 6.437, 0.241], [1.682, 10.186, 8.361], [9.157, 7.026, 2.177], [10.451, 1.625, 4.703], [7.875, 1.666, 1.585], [0.627, 7.845, 9.093], [6.045, 7.447, 2.641], [7.707, 6.205, 4.799], [6.202, 10.503, 1.748], [6.214, 7.291, 8.367], [7.742, 10.764, 4.268], [0.785, 7.166, 2.675], [3.883, 8.754, 0.969], [7.599, 1.774, 9.692], [1.758, 8.053, 5.191], [7.288, 2.713, 4.087], [5.516, 4.784, 4.439], [3.513, 7.001, 3.418], [1.257, 2.778, 9.42], [4.172, 0.941, 0.152], [0.466, 8.989, 0.817], [6.91, 4.301, 1.86], [4.373, 3.708, 10.144], [3.79, 10.105, 6.528], [5.056, 1.974, 2.359], [8.335, 8.82, 6.52], [9.223, 4.444, 3.387], [10.146, 3.489, 0.725], [4.217, 9.63, 9.114], [8.694, 9.369, 1.48], [3.57, 5.331, 8.011], [1.898, 0.204, 5.371], [4.014, 4.794, 1.871], [1.686, 0.365, 10.565], [5.466, 0.897, 4.783], [8.528, 0.804, 6.586], [3.429, 6.47, 10.299], [0.606, 5.861, 0.031], [4.394, 9.578, 3.509], [2.272, 2.79, 1.098], [5.975, 9.088, 5.53], [0.996, 5.32, 8.263], [0.168, 10.146, 3.481]], "Ta": [[4.238, 10.384, 1.67], [3.188, 0.344, 9.307], [6.723, 1.162, 3.059], [0.594, 2.069, 0.293], [5.093, 8.03, 4.171], [7.901, 8.42, 8.434], [9.056, 7.117, 5.653], [1.371, 1.046, 3.548], [1.689, 6.315, 4.266], [4.603, 5.022, 6.035], [7.316, 4.504, 3.631], [2.092, 6.689, 8.962], [1.877, 9.387, 6.493], [4.049, 3.111, 1.105], [10.281, 8.688, 2.389], [6.802, 0.184, 6.209]], "Zr": [[4.911, 8.592, 7.407], [0.216, 9.785, 9.785], [7.66, 7.473, 0.807], [2.219, 3.577, 7.839], [10.295, 3.635, 5.119], [10.483, 5.428, 1.797], [9.884, 5.706, 9.362], [7.932, 0.066, 0.008], [9.662, 10.48, 5.221], [8.116, 3.421, 0.233], [4.296, 6.74, 1.412], [5.306, 5.394, 9.272], [7.54, 3.138, 7.852], [3.725, 1.363, 5.72]]}}, "structure_relaxed_by_dft": {"cubic_cell_side_angstrom": 10.737, "positions_angstrom": {"O": [[6.495, 9.857, 7.853], [8.647, 3.757, 6.22], [6.082, 1.7, 7.056], [2.82, 7.874, 7.672], [0.95, 3.287, 6.379], [8.898, 6.711, 7.571], [0.006, 9.529, 6.59], [8.992, 9.867, 9.048], [6.842, 4.212, 9.547], [9.442, 8.448, 4.329], [3.825, 3.293, 6.307], [10.606, 6.075, 5.3], [2.753, 2.199, 4.136], [2.575, 0.133, 2.398], [4.706, 7.004, 5.897], [5.998, 4.632, 7.286], [8.717, 5.427, 0.394], [2.707, 5.375, 5.483], [3.234, 1.609, 7.874], [0.332, 1.705, 2.186], [9.936, 0.771, 10.618], [6.964, 8.996, 10.276], [0.982, 4.705, 3.382], [8.791, 7.431, 9.875], [9.158, 3.835, 8.961], [5.926, 6.408, 0.239], [1.676, 10.194, 8.339], [9.166, 7.007, 2.166], [10.415, 1.626, 4.683], [7.86, 1.665, 1.572], [0.587, 7.837, 9.014], [6.077, 7.404, 2.621], [7.65, 6.228, 4.761], [6.201, 10.467, 1.721], [6.187, 7.253, 8.349], [7.736, 10.714, 4.264], [0.829, 7.145, 2.644], [3.84, 8.716, 0.97], [7.545, 1.764, 9.653], [1.757, 8.03, 5.178], [7.281, 2.709, 4.053], [5.489, 4.784, 4.415], [3.533, 6.979, 3.429], [1.298, 2.755, 9.387], [4.166, 0.965, 0.173], [0.492, 8.961, 0.797], [6.866, 4.284, 1.826], [4.374, 3.678, 10.117], [3.794, 10.065, 6.505], [5.045, 1.951, 2.379], [8.304, 8.816, 6.501], [9.186, 4.469, 3.348], [10.139, 3.501, 0.726], [4.195, 9.623, 9.117], [8.685, 9.356, 1.477], [3.54, 5.321, 7.998], [1.895, 0.217, 5.379], [3.987, 4.784, 1.888], [1.682, 0.357, 10.567], [5.477, 0.87, 4.755], [8.493, 0.827, 6.577], [3.429, 6.433, 10.285], [0.658, 5.873, 10.71], [4.435, 9.536, 3.496], [2.264, 2.801, 1.107], [5.97, 9.044, 5.54], [0.965, 5.302, 8.206], [0.19, 10.113, 3.488]], "Ta": [[4.22, 10.342, 1.675], [3.176, 0.379, 9.295], [6.712, 1.138, 3.052], [0.599, 2.055, 0.29], [5.121, 7.975, 4.168], [7.866, 8.386, 8.425], [9.015, 7.112, 5.63], [1.37, 1.059, 3.562], [1.686, 6.303, 4.253], [4.578, 5.017, 6.022], [7.281, 4.505, 3.6], [2.041, 6.642, 8.986], [1.874, 9.351, 6.503], [4.049, 3.096, 1.12], [10.272, 8.668, 2.371], [6.782, 0.154, 6.199]], "Zr": [[4.873, 8.558, 7.419], [0.207, 9.763, 9.744], [7.631, 7.447, 0.829], [2.203, 3.57, 7.786], [10.24, 3.64, 5.082], [10.483, 5.41, 1.771], [9.832, 5.69, 9.3], [7.887, 0.07, 0.012], [9.638, 10.454, 5.211], [8.104, 3.404, 0.227], [4.285, 6.717, 1.408], [5.286, 5.371, 9.253], [7.497, 3.104, 7.822], [3.74, 1.354, 5.713]]}}, "run_times": ["melt and quench on the learned potential PET-MAD-S 1.6 (with VASP's single points, to correct its pressure), 5 runs (101 atoms): 7,690 to 8,690 s each on 4 vCPUs (AMD EPYC).", "r²SCAN+rVV10 relaxation in VASP, 6 runs (98 to 101 atoms): 321 to 1,819 s each on 16 vCPUs (AMD EPYC, Intel Xeon).", "r²SCAN response to a field in VASP, 4 runs (98 to 101 atoms): 997 to 5,003 s each on 16 vCPUs (AMD EPYC, Intel Xeon).", "r²SCAN+rVV10 force constants in VASP, 4 runs (98 to 101 atoms): 647 to 770 s each on 16 vCPUs (AMD EPYC).", "r²SCAN+rVV10 elastic constants in VASP, 6 runs (98 to 101 atoms): 708 to 1,692 s each on 16 vCPUs (AMD EPYC, Intel Xeon).", "HSE06 levels in VASP, 4 runs (98 to 101 atoms): 183 to 299 s each on 16 vCPUs (AMD EPYC, Intel Xeon).", "r²SCAN optical spectrum in VASP, 4 runs (98 to 101 atoms): 492 to 1,170 s each on 16 vCPUs (AMD EPYC).", "melt and quench on the learned potential PET-MAD-S 1.6 (98 atoms): 4,471 s on 4 vCPUs (Intel Xeon)."]}